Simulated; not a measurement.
{"step": "SiOCH(CH3)2* → CH3CH(CH3)O* + Si*", "face": "Ti₅Si₃(0001)", "about": "Part of a network of reactions for the thermal atomic layer deposition of Ti5Si3 on itself. The slab was cut from the crystal at rev-vdW-DF2's lattice (a = 7.444, c = 5.105 Å), and is 7.7 Å thick, with its lowest 53% of atoms held and Si and Ti outermost. In rev-vdW-DF2 it had the lowest surface energy of 13 endings of 3 low-index faces that aren't polar, each in its smallest cell, at chemical potentials midway between those of the film's equilibria with its two neighbouring solids. It's a magnet in rev-vdW-DF2, with up to 0.3 μB on an atom, and the learned potentials that proposed its structures take no spin. In rev-vdW-DF2's tests of this slab with Cl, CO and an adatom, a finer k-mesh than the energies' moved an energy of adsorption by up to 0.005 eV (0.2%), and more held layers by 0.08 eV (3.8%), where the percentages are of those energies' mean size. The moments lie in the slab's held underside, and the calculated crystal has none. They vary by a few μB a cell with the method and the k-mesh, at little cost in energy. r²SCAN+rVV10 would make the clean slab a stronger magnet, and 10 meV an atom lower than without spin, but that state isn't used.", "method": "Plane-wave PAW DFT in our DFT code. rev-vdW-DF2 made the structures and vibrations, from starts that learned potentials proposed, and r²SCAN+rVV10, optB88-vdW and RPBE are single points on those structures. optB88-vdW is close kin to rev-vdW-DF2, so their agreement shows little, and RPBE has no dispersion, so it binds large fragments too weakly. A star marks what is adsorbed. Each fragment is alone in its cell on a clean face, where a film that grows is crowded and rough. Energies are electronic, with no zero-point energy unless they say so. The slab is Ti54Si36, with its lowest 48 atoms held, in a cell of 1.44 nm² by 25 Å, with a dipole correction. Its k-mesh is 2×2 shifted for structures and 3×3 shifted for energies, which are extrapolated from a Gaussian smearing of 0.2 eV. Each energy had a search for lower electronic states. rev-vdW-DF2's also tested for a magnet, and the other methods have spin only where it found one. Wavenumbers are with the slab held still, so by the reduced mass the stretch of a bond to one of its atoms is too low, by up to about half where that atom is much the lighter. Reactants and products are each at their lowest found, and apart, from runs that aren't among those timed here. Atoms count as bonded within 1.22 times the sum of their covalent radii plus 0.1 Å, and hollows of different stacking aren't told apart.", "search": "The learned potential PET-MAD began 18 scans and 40 guesses with the bonds half made, and refined the lowest, which it also tried at 24 other places. Another learned potential climbed from 32 copies of the lowest tops. DFT tried 4 of the lowest paths, and a lower one may exist. Moves between sites and conformers are taken to be faster than the step. One calculator jumped between all these structures, which is the likely cause of any warning on its trajectory's energy.", "known_errors": ["Against 15 barriers of small molecules on Ru, Rh, Ir and NiAl, derived from measurements (three are those of functionals that match molecular beams, one of them RPBE), the mean absolute error was 0.41 eV (46% of the mean size) in rev-vdW-DF2, 0.50 (55%) in r²SCAN+rVV10, 0.35 (39%) in optB88-vdW and 0.16 (18%) in RPBE. On average rev-vdW-DF2 put the 7 from the gas 0.56 eV (77%) too low, the 5 splittings on the surface 0.29 eV (31%) too low and the 3 recombinations 0.28 eV (22%) too high. In rev-vdW-DF2, 29 differences between them of over 0.2 eV (0.87 on average) were 58% off, and 86% had the right sign. So rev-vdW-DF2 missed our pass mark (0.2 eV and 25%, with differences under 50% off and 85% right in sign). RPBE met it. Trends between faces are barely tested. No measured case had a halogen, a precursor or a large ligand, or was on Mo or a silicide.", "A random 162 steps were searched again on PET-MAD alone, about three times as hard and from another seed. In rev-vdW-DF2 its top was over 0.1 eV lower (about 14% of a typical barrier) in 24, and that much higher in 11. Only 10 of the lower ones were converged saddles that lead to the products, and those were at most 0.5 eV lower.", "As a test of the program alone, VASP made r²SCAN+rVV10 single points on the same structures for 1099 steps of smaller fragments without spin. Its barriers differed from our DFT code's by a mean 0.004 eV (0.6% of their mean size), and by at most 0.03."], "outcome": "The top is a saddle that was converged on DFT's forces, with a negative curvature along its mode. DFT relaxations from its two sides gave the structures before and after it. Those could stop at 0.05 eV/Å, so either may be a shelf and no true minimum.", "top_above_the_reactants_eV": {"rev-vdW-DF2": 0.32, "r²SCAN+rVV10": 0.41, "optB88-vdW": 0.3, "RPBE": 0.25, "range": "0.16 eV, 50% of their mean size (0.11 eV without RPBE)"}, "reaction_energy_eV": {"rev-vdW-DF2": -1.31, "r²SCAN+rVV10": -1.43, "optB88-vdW": -1.29, "RPBE": -0.91, "range": "0.52 eV, 42% of their mean size (0.14 eV without RPBE)", "signs": "agree"}, "rates": {"about": "By transition-state theory, at kT/h over the highest in free energy of the top and the two sides, with no tunnelling, diffusion or count of equivalent paths. Where two fragments meet, a constant is per site, and is to be multiplied by both coverages. The adsorbate's atoms vibrate harmonically on a rigid slab, with imaginary modes and those under 50 cm⁻¹ raised to that, which understates the entropy of what is loosely bound.", "°C": [200, 300, 400], "forward": {"rev-vdW-DF2_zero_point_change_to_the_top_eV": -0.03, "rev-vdW-DF2_prefactor_over_the_top_at_300_°C_per_s": "4.4e+12", "log10_rate_constant_per_s": {"rev-vdW-DF2": [9.5, 10.1, 10.5], "r²SCAN+rVV10": [8.5, 9.3, 9.8], "optB88-vdW": [9.7, 10.2, 10.6], "RPBE": [10.2, 10.6, 11.0], "range": [1.7, 1.3, 1.2], "range_without_RPBE": [1.2, 0.9, 0.8]}}, "backward": {"rev-vdW-DF2_zero_point_change_to_the_top_eV": -0.01, "rev-vdW-DF2_prefactor_over_the_top_at_300_°C_per_s": "1.5e+13", "log10_rate_constant_per_s": {"rev-vdW-DF2": [-4.1, -1.0, 1.1], "r²SCAN+rVV10": [-6.4, -2.9, -0.5], "optB88-vdW": [-3.7, -0.7, 1.4], "RPBE": [0.8, 3.0, 4.6], "range": [7.2, 5.9, 5.1], "range_without_RPBE": [2.7, 2.2, 1.9]}}}, "in_rev-vdW-DF2": {"apart": {"SiOCH(CH3)2*": "O to 1 Ti; Si to 1 Si and 3 Ti", "CH3CH(CH3)O*": "O to 3 Ti", "Si*": "Si to 1 Si and 3 Ti"}, "along_the_path": {"before": {"eV_against_the_top_on_the_structures_mesh": -0.28, "parting_O11–Si12_Å": 1.78, "bonded": "O to 1 Ti; Si to 3 Ti"}, "top": {"eV_against_the_top_on_the_structures_mesh": 0.0, "parting_O11–Si12_Å": 2.33, "bonded": "O to 1 Ti; Si to 3 Ti"}, "after": {"eV_against_the_top_on_the_structures_mesh": -0.23, "parting_O11–Si12_Å": 3.12, "bonded": "O to 1 Ti; Si to 1 Si and 3 Ti"}}, "at_the_top": {"bonds_to_the_slab_Å": {"O11–Ti(s)": [1.83], "Si12–Ti(s)": [2.49, 2.49, 2.67]}, "own_bonds_Å": {"C1–C5": 1.52, "C5–C7": 1.52, "C5–O11": 1.43}, "bader_charge_e": "not given, as its basins were doubtful", "work_function_eV": {"clean": 4.54, "with_it": 4.36}, "d_band_centre_of_the_bonded_atoms_when_clean_eV": 0.95, "moment_of_the_cell_μB": {"clean": 2.07, "with_it": 2.32}, "largest_move_of_a_slab_atom_Å": 0.31, "wavenumbers_cm-1": "175i 37 60 69 133 161 215 224 229 257 265 401 428 529 838 904 918 958 1092 1118 1149 1303 1308 1347 1363 1425 1430 1437 1452 2870 2941 2945 3011 3014 3017 3020", "structure_Å": "C1 0.00 0.00 3.91; H2 -0.15 1.06 4.16; H3 -0.01 -0.58 4.85; H4 -0.83 -0.33 3.28; C5 1.33 -0.20 3.19; H6 1.45 -1.27 2.94; C7 2.53 0.28 3.98; H8 3.46 0.14 3.40; H9 2.62 -0.30 4.92; H10 2.44 1.34 4.24; O11 1.28 0.49 1.94; Si12 1.27 2.79 1.62; Ti(s) 1.27 0.59 0.11; Ti(s) -0.37 3.32 -0.18; Ti(s) 2.90 3.32 -0.19"}}, "doubts": ["Some of these results are doubtful; see the notes after them."], "notes_on_the_results": {"doubts": ["SiOCH(CH3)2* has no spin in r²SCAN+rVV10, which would make the slab a stronger magnet. Its energy includes rev-vdW-DF2's change with spin less the clean slab's, of -0.01 eV.", "SiOCH(CH3)2* had the program's warning on its electronic state: unconfirmed state.", "CH3CH(CH3)O* has no spin in r²SCAN+rVV10, which would make the slab a stronger magnet. Its energy includes rev-vdW-DF2's change with spin less the clean slab's, of -0.03 eV.", "CH3CH(CH3)O* had the program's warning on its electronic state: unconfirmed state.", "Si* has no spin in r²SCAN+rVV10, which would make the slab a stronger magnet. Its energy includes rev-vdW-DF2's change with spin less the clean slab's, of -0.01 eV.", "Si* had the program's warning on its electronic state: unconfirmed state.", "The top has no spin in r²SCAN+rVV10, which would make the slab a stronger magnet. Its energy includes rev-vdW-DF2's change with spin less the clean slab's, of -0.01 eV.", "The top had the program's warning on its electronic state: unconfirmed state."]}, "run_times": ["a search for a fragment's poses with the learned potential PET-MAD (102 atoms): 1,105 s on 16 vCPUs (AMD EPYC).", "a search for a step's saddles with the learned potential PET-MAD (102 atoms): 821 s on 16 vCPUs (Intel Xeon).", "rev-vdW-DF2 search for a saddle and its ends in our DFT code, with the learned potential PET-MAD choosing the steps, 2 runs (102 atoms): 2,260 to 4,241 s each on 16 vCPUs (Intel Xeon).", "rev-vdW-DF2 relaxation of a slab in our DFT code (90 atoms): 360 s on 16 vCPUs (AMD EPYC).", "rev-vdW-DF2 single point on a slab in our DFT code, with a search for lower electronic states, 4 runs (90 to 102 atoms): 38 to 9,352 s each on 16 vCPUs (AMD EPYC, Intel Xeon).", "r²SCAN+rVV10 single point on a slab in our DFT code, with a search for lower electronic states, 2 runs (90 to 102 atoms): 182 to 334 s each on 16 vCPUs (AMD EPYC, Intel Xeon).", "optB88-vdW single point on a slab in our DFT code, with a search for lower electronic states (90 atoms): 889 s on 16 vCPUs (AMD EPYC).", "RPBE single point on a slab in our DFT code, with a search for lower electronic states (90 atoms): 1,175 s on 16 vCPUs (AMD EPYC).", "searches for saddles and their ends with a learned potential, and not DFT (102 atoms): 44 s on one shared H100.", "rev-vdW-DF2 single point on a slab in our DFT code, with a search for lower electronic states (102 atoms): 874 s on 32 vCPUs (AMD EPYC).", "optB88-vdW single point on a slab in our DFT code, with a search for lower electronic states (102 atoms): 1,308 s on 32 vCPUs (Intel Xeon).", "RPBE single point on a slab in our DFT code, with a search for lower electronic states (102 atoms): 590 s on 32 vCPUs (AMD EPYC).", "rev-vdW-DF2 force constants of an adsorbate by finite differences in our DFT code, 2 runs (102 atoms): 2,421 to 2,681 s each on 16 vCPUs (Intel Xeon)."]}